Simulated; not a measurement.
{"about": "The threshold displacement energy is the least kinetic energy that one atom of a crystal has to be given for a defect to be left behind. It decides which ions and electrons damage the crystal in plasma etching, ion implantation and electron microscopy, and it depends strongly on the direction of the kick.", "case": "N, bonded to 4 B, in BN (zinc blende structure), kicked in one direction (random direction 3, along [0.32 −0.48 1], 26° from pointing at a bonded neighbour)", "series": ["Displacing N, bonded to 4 B, in BN (zinc blende structure), as the kick's direction (indexed in cubic axes) changes", "Displacing an atom X, bonded to 4 A, in crystals AX of the zinc blende structure, with the kick's direction fixed (random direction 3, along [0.32 −0.48 1], 26° from pointing at a bonded neighbour), as the crystal changes"], "method": "Born–Oppenheimer molecular dynamics in r²SCAN, in VASP (plane waves to 400 eV, the PAW files B_GW, N_GW_new, the Γ point alone, no spin, and Gaussian smearing of 0.1 eV), in a cell of 184 atoms at the lattice constants of r²SCAN. One atom of the relaxed crystal is given the kick, and our own velocity Verlet integrator moves the atoms on VASP's forces. Friction on the half of the atoms that lie farthest from the kick stands in for the rest of the crystal. A trajectory ends once every atom is back on a site of its own element, though not necessarily its first one, or once the damage has stopped changing. What is left is then relaxed, and counts as damage if an atom is still out of place and the cell lies over 0.5 eV above the perfect one. The kick is raised in strides of 20%, or more while no atom gets far, and the first stride that leaves damage is halved. Where an atom first went over 1.8 bonds and came back, at under two thirds of the threshold, the kicks 9.5% on either side are tried too.", "limits": "The nuclei are classical and start at rest, with no thermal or zero-point motion, which would blur the threshold. The electrons stay in their lowest state without spin, so excited states and doping play no part. The cell as a whole is neutral, though a vacancy and an interstitial in it can take opposite charges. Damage counts as lasting if it's still there at the end, however small the barrier to its healing, so much of it may not survive at room temperature. A stronger kick doesn't always leave more damage, and a narrow window of damage can be missed between the kicks that were tried, or below them.", "tests_of_the_method": "The cell's size, the friction and the rules for ending a trajectory were tested without DFT, on 180 thresholds in eight classical models of Si, diamond, SiC, GaN, CdTe, quartz and MgO, against longer runs in cells of about 4,000 atoms with no friction, and with the damage relaxed in both. Of the thresholds for any damage, 60% were the same and 86% within 20%, but 8% differed by over a factor of 1.5, and those for a vacancy and an interstitial did about as well. In the same models a search in steps of 9.5% found a lower window of damage in a tenth of the cases, a median 30% lower. The PAW files' errors at short range are from two free atoms' energy in r²SCAN, in VASP at 400 eV, less that with all electrons, in PySCF. Of 24 relaxed vacancy–interstitial pairs that were drawn at random (in Al2O3, AlN, GaAs, Ge, MgO, Si3N4, SiC, SiGe, SiO2), and run for 0.5 ps at about 250 K, 24 lasted. ", "lab_check": "In tetrahedral semiconductors this method passed its check against measurements. It sets r²SCAN's least threshold for a vacancy and an interstitial, over 10 to 16 directions, against one study's least threshold for each atom, as measured by irradiation with electrons: Si in Si, 10.4 against 12.9 eV (−19%, Loferski and Rappaport, Phys. Rev. 111, 432 (1958)); Ge in Ge, 9.52 against 14.5 eV (−34%, Loferski and Rappaport, Phys. Rev. 111, 432 (1958)); C in diamond, 31.1 against 35 eV (−11%, Phys. Rev. B 14, 3690 (1976)); C in SiC (3C), 18 against 21 eV (−14%, Limoge, C. R. Physique 9, 370 (2008)); As in GaAs, 10.4 against 10 eV (+4%, Barry et al., IEEE Trans. Nucl. Sci. 37, 1726 (1990)); P in InP, 10.4 against 8 eV (+30%, Massarani and Bourgoin, Phys. Rev. B 34, 2470 (1986)); Ga in GaN, 23.7 against 19 eV (+25%, IEEE Trans. Nucl. Sci. (2002)). The median error is 19%, against a pass mark of 25%. Of the 13 pairs whose measured values differ by a factor of 1.5 or more, 11 are in the right order, against a mark of 80%, and the error in their log ratios is 32% of those ratios' size, against a mark of 50%. Our rule for an empty site was changed after InP's first results had been seen. That is 7 of the 14 atoms that were planned, and the rest were left out for their cost and their little use in chips. Indium in InP wasn't among them, as its two measurements disagree (3 to 4 eV, and 6.7), but our 10.4 eV is at least 55% over both, and with 6.7 the pairs' order would just miss its mark. Our damage may be among any element and has to last only a picosecond or less, whereas a measurement is put down to one element, and sees only defects that last far longer.", "crystal_in_r²SCAN": {"name": "BN (zinc blende structure)", "axes_in_which_directions_are_indexed_Å": {"a": [3.609, 0.0, 0.0], "b": [0.0, 3.609, 0.0], "c": [0.0, 0.0, 3.609]}, "volume_per_atom_Å³": 5.88, "masses_Da": {"B": 10.81, "N": 14.01}, "shortest_distance_between_the_supercell's_images_Å": 11.1, "the_struck_atom's_bonds_Å": {"B": [1.56, 1.56, 1.56, 1.56]}, "the_struck_atom's_Bader_charge": -2.19, "mean_Bader_charges": {"B": 2.19, "N": -2.19}}, "direction": {"name": "random direction 3, along [0.32 −0.48 1], 26° from pointing at a bonded neighbour", "unit_vector": [0.275, -0.418, 0.866], "atoms_near_its_line": [{"element": "B", "ahead_Å": 0.16, "aside_Å": 1.55}, {"element": "B", "ahead_Å": 1.41, "aside_Å": 0.68}, {"element": "N", "ahead_Å": 2.06, "aside_Å": 1.51}, {"element": "N", "ahead_Å": 2.32, "aside_Å": 1.07}, {"element": "B", "ahead_Å": 3.72, "aside_Å": 1.27}, {"element": "N", "ahead_Å": 4.38, "aside_Å": 0.63}, {"element": "B", "ahead_Å": 4.53, "aside_Å": 1.2}]}, "threshold_displacement_energy_in_r²SCAN": {"for_any_lasting_damage": {"eV": 53.8, "between_eV": [51.4, 56.3]}, "for_a_vacancy_and_an_interstitial": {"eV": 53.8, "between_eV": [51.4, 56.3]}, "about": "Each is the middle of the two kicks that it lies between. The second needs an empty site: one that is left over when as many sites as possible are each given an atom of their own, within 0.8 of their shortest bond, or 0.65 for an atom of another element that has a nearer site. The second is usually sought up to three times the first, or 153 eV. The first also counts switched bonds and swapped atoms, if they cost over 0.5 eV. Either counts damage among any of the crystal's elements, and not only the struck one."}, "kicks_tried_in_r²SCAN": [{"kick_eV": 11.9, "outcome": "no damage: the crystal healed", "farthest_move_of_the_struck_atom_Å": 0.73, "most_kinetic_energy_of_another_atom_eV": 2.9, "fs": 39, "steps": 27, "drift_in_energy_as_percent_of_the_kick": 0.1}, {"kick_eV": 17.2, "outcome": "no damage: the crystal healed", "farthest_move_of_the_struck_atom_Å": 0.91, "most_kinetic_energy_of_another_atom_eV": 4.5, "fs": 44, "steps": 34, "drift_in_energy_as_percent_of_the_kick": 0.0}, {"kick_eV": 24.8, "outcome": "no damage: the crystal healed", "farthest_move_of_the_struck_atom_Å": 1.2, "most_kinetic_energy_of_another_atom_eV": 6.6, "fs": 48, "steps": 41, "drift_in_energy_as_percent_of_the_kick": 0.4}, {"kick_eV": 29.7, "outcome": "no damage: the crystal healed", "farthest_move_of_the_struck_atom_Å": 1.45, "most_kinetic_energy_of_another_atom_eV": 7.9, "fs": 57, "steps": 47, "drift_in_energy_as_percent_of_the_kick": -0.1}, {"kick_eV": 35.7, "outcome": "no damage: the crystal healed", "farthest_move_of_the_struck_atom_Å": 2.16, "most_kinetic_energy_of_another_atom_eV": 9.5, "fs": 122, "steps": 74, "drift_in_energy_as_percent_of_the_kick": -0.4}, {"kick_eV": 42.8, "outcome": "no damage: the crystal healed", "farthest_move_of_the_struck_atom_Å": 2.36, "most_kinetic_energy_of_another_atom_eV": 11.0, "fs": 129, "steps": 85, "drift_in_energy_as_percent_of_the_kick": -0.3}, {"kick_eV": 51.4, "outcome": "no damage: the crystal healed, after 2 N atoms had changed places", "farthest_move_of_the_struck_atom_Å": 3.25, "most_kinetic_energy_of_another_atom_eV": 12.9, "fs": 125, "steps": 102, "drift_in_energy_as_percent_of_the_kick": -0.4}, {"kick_eV": 56.3, "outcome": "damage (empty sites: 1 N; atoms between sites or sharing one: 2 N)", "farthest_move_of_the_struck_atom_Å": 3.43, "most_kinetic_energy_of_another_atom_eV": 13.7, "stored_energy_eV": 15.37, "fs": 192, "steps": 114, "drift_in_energy_as_percent_of_the_kick": -0.5}, {"kick_eV": 61.6, "outcome": "damage (empty sites: 1 N; atoms between sites or sharing one: 2 N)", "farthest_move_of_the_struck_atom_Å": 3.75, "most_kinetic_energy_of_another_atom_eV": 14.7, "stored_energy_eV": 15.37, "fs": 224, "steps": 140, "drift_in_energy_as_percent_of_the_kick": -0.1}], "course_of_the_weakest_damaging_kick_in_r²SCAN": {"kick_eV": 56.3, "columns": ["fs", "the struck atom's distance from its site, Å", "its kinetic energy, eV", "the cell's potential energy, eV"], "rows": [[2.43, 0.65, 43.99, 11.8], [3.7, 0.94, 29.94, 21.25], [5.16, 1.2, 24.47, 18.37], [8.13, 1.68, 21.11, 22.38], [11.37, 2.17, 13.53, 30.69], [17.13, 2.69, 4.37, 35.21], [25.66, 3.16, 1.29, 44.05], [39.68, 3.43, 1.67, 40.33], [58.62, 3.12, 0.96, 33.25], [87.2, 2.7, 0.68, 32.68], [130.89, 3.14, 0.03, 32.55]], "highest_potential_energy": {"eV": 46.61, "as_percent_of_the_kick": 83, "fs": 33.1, "the_struck_atom's_distance_from_its_site_Å": 3.37}, "most_kinetic_energy_of_another_atom": {"element": "B", "eV": 13.75, "fs": 5.7}, "closest_approaches_Å": {"B–B": 1.44, "B–N": 0.95, "N–N": 1.15}, "error_of_the_PAW_files_for_two_free_atoms_that_close_as_percent_of_the_kick": {"B–B": 0.0, "B–N": -0.1, "N–N": 0.2}}, "what_it_leaves_in_r²SCAN": {"kick_eV": 56.3, "the_struck_atom_ends": "sharing a site of N with an atom of N, 3.0 Å from its start", "empty_sites": [{"element": "N", "from_the_struck_atom's_site_Å": 0.0}], "atoms_out_of_place": 2, "those_atoms": [{"atom": "the struck N (number 1)", "moved_Å": 2.96, "nearest_site": "N", "from_that_site_Å": 0.65, "from_the_nearest_empty_site_or_its_periodic_image_Å": 2.96, "shares_that_site_with_number": 61, "neighbours_Å": [["N", 1.31], ["B", 1.39], ["B", 1.39]]}, {"atom": "another N (number 61)", "moved_Å": 0.66, "nearest_site": "N", "from_that_site_Å": 0.66, "from_the_nearest_empty_site_or_its_periodic_image_Å": 4.27, "shares_that_site_with_number": 1, "neighbours_Å": [["N", 1.31], ["B", 1.39], ["B", 1.39]]}], "atoms_that_took_a_like_atom's_site": 0, "stored_energy_eV": 15.37, "stored_as_percent_of_the_kick": 27}, "energies_by_method": {"about": "Single points in VASP, without spin, on the r²SCAN structures from the kick of 56.3 eV, each less the perfect cell's energy in the same method. They show how far the methods agree on the energies behind the threshold, and aren't thresholds themselves.", "potential_energy_of_its_highest_frame": {"r²SCAN": {"eV": 46.61}, "PBEsol": {"eV": 44.36, "percent_over_r²SCAN": -4.8}, "RPBE": {"eV": 45.07, "percent_over_r²SCAN": -3.3}, "HSE06": {"eV": 47.16, "percent_over_r²SCAN": 1.2}, "with_other_settings": {"r²SCAN on four k-points": {"eV": 46.63, "percent_over_r²SCAN": 0.1}}, "the_methods_agree_on_its_sign": true}, "energy_stored_in_the_relaxed_damage": {"r²SCAN": {"eV": 15.37}, "PBEsol": {"eV": 14.76, "percent_over_r²SCAN": -4.0}, "RPBE": {"eV": 15.19, "percent_over_r²SCAN": -1.2}, "HSE06": {"eV": 15.31, "percent_over_r²SCAN": -0.4}, "with_other_settings": {"r²SCAN on four k-points": {"eV": 15.4, "percent_over_r²SCAN": 0.2}}, "the_methods_agree_on_its_sign": true}, "spin": "In r²SCAN, a start from parallel moments on the atoms around the damage finds no lower state with spin."}, "projectiles_from_r²SCAN's_threshold_for_any_damage": {"about": "The least energy with which each could hand a free atom of this element 53.8 eV, in one head-on collision. These aren't a real ion's thresholds: it loses energy on its way in and pushes on several atoms at once, but in a compound can hand on more by way of another element's atom.", "ions_eV": {"H": 215.0, "He": 77.8, "B": 54.7, "F": 55.1, "Ar": 70.0, "As": 101.0, "Xe": 154.0}, "electron_keV": 271.0}, "structures": {"about": "Lengths are in Å, positions are Cartesian, and atoms are counted from 0.", "primitive_cell": {"symbols": ["B", "N"], "cell": [[0.0, 1.8044, 1.8044], [1.8044, 0.0, 1.8044], [1.8044, 1.8044, 0.0]], "positions": [[0.0, 0.0, 0.0], [0.9022, 0.9022, 0.9022]]}, "struck_atom_of_the_primitive_cell": 1, "supercell_in_primitive_vectors": [[5, -2, -3], [3, 3, -2], [4, -2, 2]], "struck_atom_of_the_supercell": {"number": 1, "starts_at": [0.902, 0.902, 0.902]}, "supercell_after_the_kick_of_56.3_eV": {"symbols": ["B", "N", "B", "N", "B", "N", "B", "N", "B", "N", "B", "N", "B", "N", "B", "N", "B", "N", "B", "N", "B", "N", "B", "N", "B", "N", "B", "N", "B", "N", "B", "N", "B", "N", "B", "N", "B", "N", "B", "N", "B", "N", "B", "N", "B", "N", "B", "N", "B", "N", "B", "N", "B", "N", "B", "N", "B", "N", "B", "N", "B", "N", "B", "N", "B", "N", "B", "N", "B", "N", "B", "N", "B", "N", "B", "N", "B", "N", "B", "N", "B", "N", "B", "N", "B", "N", "B", "N", "B", "N", "B", "N", "B", "N", "B", "N", "B", "N", "B", "N", "B", "N", "B", "N", "B", "N", "B", "N", "B", "N", "B", "N", "B", "N", "B", "N", "B", "N", "B", "N", "B", "N", "B", "N", "B", "N", "B", "N", "B", "N", "B", "N", "B", "N", "B", "N", "B", "N", "B", "N", "B", "N", "B", "N", "B", "N", "B", "N", "B", "N", "B", "N", "B", "N", "B", "N", "B", "N", "B", "N", "B", "N", "B", "N", "B", "N", "B", "N", "B", "N", "B", "N", "B", "N", "B", "N", "B", "N", "B", "N", "B", "N", "B", "N"], "cell": [[-9.0221, 3.6089, 5.4133], [1.8044, 1.8044, 10.8266], [0.0, 10.8266, 3.6089]], "positions": [[-0.05, -0.05, -0.05], [0.9, 0.9, 3.86], [-0.08, 1.89, 1.8], [0.91, 2.76, 2.57], [0.0, 5.4, 1.81], [0.91, 6.29, 2.71], [-1.79, 1.79, 3.61], [-0.87, 2.67, 4.53], [0.01, 3.59, 3.61], [0.9, 4.49, 4.51], [-0.03, 1.83, 5.64], [0.89, 2.78, 6.43], [-3.6, 3.61, 3.61], [-2.69, 4.5, 4.51], [-1.8, 5.4, 3.61], [-0.9, 6.31, 4.51], [0.0, 7.19, 3.6], [0.91, 8.09, 4.48], [-1.79, 3.59, 5.42], [-0.9, 4.52, 6.33], [0.0, 5.4, 5.42], [0.9, 6.31, 6.32], [0.0, 3.65, 7.27], [0.9, 4.54, 8.16], [-5.39, 3.61, 5.4], [-4.48, 4.51, 6.28], [-3.59, 5.41, 5.4], [-2.7, 6.32, 6.31], [-1.8, 7.22, 5.41], [-0.9, 8.12, 6.3], [0.01, 8.98, 5.35], [0.9, 9.87, 6.18], [-3.61, 3.61, 7.22], [-2.71, 4.52, 8.12], [-1.81, 5.42, 7.22], [-0.9, 6.33, 8.12], [0.0, 7.22, 7.21], [0.9, 8.13, 8.11], [-1.82, 3.62, 9.03], [-0.91, 4.52, 9.93], [0.0, 5.43, 9.03], [0.9, 6.33, 9.92], [-0.02, 3.62, 10.81], [0.89, 4.52, 11.69], [-7.16, 5.47, 5.36], [-6.31, 6.32, 6.28], [-5.4, 7.23, 5.39], [-4.51, 8.12, 6.31], [-3.61, 9.02, 5.41], [-2.71, 9.93, 6.3], [-1.85, 10.83, 5.35], [-0.96, 11.72, 6.18], [-7.13, 3.53, 7.21], [-6.26, 4.52, 7.98], [-5.37, 5.41, 7.16], [-4.51, 6.32, 8.1], [-3.6, 7.22, 7.21], [-2.7, 8.13, 8.11], [-1.79, 9.04, 7.21], [-0.86, 9.96, 8.09], [-0.02, 10.81, 6.99], [0.9, 11.73, 8.78], [-5.43, 3.62, 9.02], [-4.53, 4.51, 9.92], [-3.62, 5.42, 9.02], [-2.71, 6.32, 9.92], [-1.8, 7.23, 9.02], [-0.9, 8.13, 9.92], [0.02, 9.05, 9.03], [0.91, 9.85, 10.04], [-3.63, 3.61, 10.83], [-2.72, 4.52, 11.73], [-1.82, 5.42, 10.83], [-0.91, 6.32, 11.73], [0.0, 7.22, 10.83], [0.9, 8.09, 11.76], [-1.81, 3.61, 12.62], [-0.9, 4.51, 13.53], [-0.01, 5.42, 12.64], [0.9, 6.3, 13.54], [-7.22, 7.26, 7.16], [-6.32, 8.12, 8.11], [-5.41, 9.02, 7.21], [-4.5, 9.92, 8.12], [-3.6, 10.83, 7.21], [-2.69, 11.73, 8.12], [-7.2, 5.43, 8.8], [-6.35, 6.28, 9.9], [-5.43, 7.2, 9.02], [-4.52, 8.11, 9.92], [-3.61, 9.02, 9.02], [-2.7, 9.92, 9.92], [-1.78, 10.84, 9.03], [-0.98, 11.73, 10.04], [-5.44, 5.39, 10.84], [-4.52, 6.31, 11.73], [-3.62, 7.21, 10.83], [-2.71, 8.12, 11.73], [-1.81, 9.02, 10.83], [-0.92, 9.91, 11.76], [-0.02, 10.8, 10.88], [0.9, 11.73, 11.76], [-3.61, 5.41, 12.64], [-2.71, 6.32, 13.54], [-1.81, 7.22, 12.63], [-0.9, 8.11, 13.54], [-0.01, 9.01, 12.64], [0.9, 9.91, 13.53], [-7.21, 10.81, 7.23], [-6.3, 11.72, 8.12], [-5.39, 12.63, 7.23], [-4.49, 13.53, 8.12], [-7.22, 9.01, 9.02], [-6.31, 9.91, 9.92], [-5.41, 10.82, 9.02], [-4.5, 11.72, 9.92], [-3.59, 12.63, 9.03], [-2.71, 13.53, 9.94], [-7.24, 7.19, 10.84], [-6.32, 8.11, 11.73], [-5.42, 9.01, 10.83], [-4.52, 9.92, 11.73], [-3.61, 10.82, 10.83], [-2.74, 11.73, 11.76], [-1.85, 12.63, 10.88], [-0.92, 13.55, 11.77], [-7.2, 5.43, 12.68], [-6.3, 6.33, 13.57], [-5.42, 7.22, 12.63], [-4.51, 8.12, 13.54], [-3.61, 9.02, 12.63], [-2.72, 9.92, 13.54], [-1.82, 10.82, 12.64], [-0.92, 11.73, 13.53], [-0.02, 12.63, 12.64], [0.91, 13.54, 13.55], [-5.4, 5.42, 14.45], [-4.51, 6.32, 15.36], [-3.6, 7.23, 14.43], [-2.7, 8.12, 15.33], [-1.8, 9.02, 14.43], [-0.9, 9.92, 15.33], [-0.01, 10.81, 14.42], [0.9, 11.73, 15.3], [-7.21, 12.61, 9.01], [-6.3, 13.52, 9.89], [-7.22, 10.81, 10.82], [-6.31, 11.73, 11.73], [-5.4, 12.62, 10.83], [-4.52, 13.53, 11.73], [-7.22, 9.02, 12.64], [-6.32, 9.93, 13.54], [-5.42, 10.83, 12.63], [-4.53, 11.74, 13.54], [-3.63, 12.63, 12.64], [-2.73, 13.54, 13.53], [-7.21, 7.23, 14.45], [-6.31, 8.12, 15.35], [-5.4, 9.03, 14.43], [-4.51, 9.93, 15.33], [-3.62, 10.83, 14.43], [-2.71, 11.73, 15.33], [-1.83, 12.63, 14.42], [-0.93, 13.54, 15.3], [-7.23, 12.65, 12.63], [-6.35, 13.57, 13.55], [-7.22, 10.84, 14.43], [-6.32, 11.73, 15.34], [-5.43, 12.65, 14.44], [-4.51, 13.54, 15.35], [-7.22, 9.04, 16.23], [-6.31, 9.95, 17.11], [-5.41, 10.84, 16.23], [-4.51, 11.73, 17.14], [-3.61, 12.63, 16.24], [-2.7, 13.53, 17.14], [-7.2, 14.41, 14.66], [-6.24, 15.33, 15.46], [-7.22, 12.59, 16.29], [-6.3, 13.52, 17.18], [-5.38, 14.44, 16.3], [-4.48, 15.34, 17.18], [-7.22, 14.42, 18.05], [-6.31, 15.35, 18.97]]}}, "run_times": ["r²SCAN relaxation of the crystal's own cell in VASP (2 atoms): 31 s on 16 vCPUs (AMD EPYC).", "r²SCAN relaxation in VASP (184 atoms): 177 s on 32 vCPUs (Intel Xeon).", "a leg of a r²SCAN trajectory in VASP, 10 runs (184 atoms): 424 to 3,634 s each on 32 vCPUs (AMD EPYC, Intel Xeon).", "r²SCAN relaxation after a trajectory, in VASP, 2 runs (184 atoms): 336 to 367 s each on 32 vCPUs (AMD EPYC, Intel Xeon).", "single points in VASP (r²SCAN, PBEsol, RPBE), 3 runs (184 atoms): 93 to 138 s each on 32 vCPUs (AMD EPYC, Intel Xeon).", "single point in VASP (r²SCAN), 4 runs (184 atoms): 120 to 178 s each on 32 vCPUs (AMD EPYC, Intel Xeon).", "single points in VASP (r²SCAN, HSE06), 3 runs (184 atoms): 356 to 481 s each on 32 vCPUs (AMD EPYC, Intel Xeon).", "r²SCAN single point in VASP, with Bader's charges by critic2 (184 atoms): 85 s on 32 vCPUs (AMD EPYC)."]}